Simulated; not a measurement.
{"material": "amorphous Al₀.₈Ti₀.₂O₁.₆ on 4H-SiC", "family": "amorphous insulators on GaN and silicon carbide", "design": {"channel": "4H-SiC", "host": "Al", "guest": "Ti", "share": 0.2, "nitrogen": 0}, "what": "one cell of amorphous Al₀.₈Ti₀.₂O₁.₆", "formula": "Al36Ti9O72", "method": "Quenched from the melt with the learned potential PET-MAD, which also gave the vibrations, and relaxed with its cell in r²SCAN (our DFT code). The gap with vibrations is from one snapshot, so its difference from the gap at rest is noisy. A gap is at Γ. It passes over one filled level for every 20 anions, and up to as many empty ones that are spread over fewer than ten atoms. Our DFT code is version 0.2.0, and VASP is version 6.6.1, in our patched build r10. PET-MAD gives forces in two ways, as the gradient of its energy and by a quicker direct prediction, which needn't agree with it. This cell was quenched with the gradient, and the glasses in the method's own check against measurements with the direct forces. The optical permittivity is from r²SCAN in VASP.", "check_against_measurements": {"summary": "Barriers for holes were compared with 18 photoemission values from three groups, mostly of simple oxides on GaN. A change of insulator within one group's values was 0.63 eV off, against 1.03 eV for predicting no change, but among the metal oxides alone it was hardly better than predicting no change. Barriers for electrons failed the same check (1.6 eV off, no better than no change), and oxynitrides, the interface's own dipole and the other properties are unchecked.", "properties": {"barrier for holes": {"bar": "missed, with an error in a change of 0.63 eV, where 0.5 was allowed and predicting no change gives 1.03", "least_change_taken_as_resolved": "0.65 eV"}}, "failed": {"barrier for electrons": "an error in a change of 1.63 eV, against a bar of 0.50 and 1.60 for predicting no change"}}, "known_limit": "Against 12 measured cases on GaN and SiC, ten of this method's conduction edges were within about 0.8 eV, as often high as low. MgO's was about 3 eV too low, and that of an oxide of Al and Ti 1.5 eV too high. So a change in the barrier for electrons between insulators was no better than predicting none.", "caveats": ["By our own rule, a cell is partly crystallised if its cations' strongest Bragg peak is over half a perfect crystal's. Glassy ones have 0.15 to 0.4 of it, and some lie between.", "The hybrid's gaps of these glasses can miss those of real films by about 2 eV either way. Silica's is 9.9 eV against a measured 8.9 (Afanas'ev and Stesmans, 2000), and MgO's barriers on GaN are 2.3 eV for holes and 0.1 for electrons, against a measured 1.2 and 2.8 (Supardan and colleagues, 2019)."], "quench_ps": 13.8, "partly_crystallised": false, "density_g_cm3": 3.008, "optical_permittivity_zz": 2.952, "gap_ev": {"r2scan": 3.745, "hse06": 5.098, "dielectric_dependent_pbe0": 6.822, "dielectric_dependent_pbe0_with_vibrations": 6.584}, "cations": {"Al": {"anions_around": 4.444, "median_bond_angstrom": 1.8}, "Ti": {"anions_around": 5.222, "median_bond_angstrom": 1.914}}, "largest_force_left_ev_angstrom": 0.045, "structure_from_learned_potential": {"lattice_angstrom": [[11.221, 0.0, 0.0], [0.0, 11.221, 0.0], [0.0, 0.0, 11.221]], "sites_fractional": [["O", 0.8893, 0.6587, 0.7464], ["Al", 0.222, 0.4349, 0.9391], ["O", 0.4841, 0.1501, 0.9182], ["O", 0.3038, 0.7023, 0.6653], ["Al", 0.7955, 0.1387, 0.1024], ["O", 0.9619, 0.9178, 0.8168], ["Al", 0.7166, 0.4006, 0.7755], ["O", 0.1323, 0.7226, 0.8959], ["O", 0.8872, 0.3471, 0.5209], ["Al", 0.9782, 0.9807, 0.9602], ["O", 0.4058, 0.3342, 0.7254], ["O", 0.7803, 0.7901, 0.3046], ["O", 0.207, 0.7492, 0.4323], ["O", 0.7211, 0.1643, 0.4795], ["O", 0.8406, 0.981, 0.0464], ["O", 0.0886, 0.9254, 0.2958], ["O", 0.2727, 0.8699, 0.1879], ["O", 0.4981, 0.2404, 0.5322], ["Al", 0.5972, 0.1191, 0.5675], ["Al", 0.9382, 0.2847, 0.6578], ["O", 0.4156, 0.6741, 0.1853], ["O", 0.6221, 0.6105, 0.318], ["O", 0.6485, 0.1559, 0.1425], ["O", 0.88, 0.5274, 0.3374], ["O", 0.1376, 0.4863, 0.3382], ["Al", 0.9909, 0.4424, 0.4175], ["Ti", 0.4436, 0.82, 0.1067], ["O", 0.6264, 0.8358, 0.1077], ["Al", 0.3571, 0.3304, 0.1999], ["Al", 0.0228, 0.9759, 0.4249], ["O", 0.601, 0.7624, 0.738], ["Al", 0.9219, 0.2625, 0.9303], ["O", 0.6403, 0.9692, 0.8803], ["Al", 0.7365, 0.3212, 0.4872], ["Al", 0.4011, 0.1006, 0.039], ["O", 0.4529, 0.0699, 0.3766], ["O", 0.0393, 0.5052, 0.5646], ["Al", 0.1753, 0.7933, 0.2884], ["O", 0.0519, 0.133, 0.4239], ["Ti", 0.8027, 0.6631, 0.3941], ["O", 0.0221, 0.1325, 0.9462], ["O", 0.2415, 0.5685, 0.0434], ["O", 0.3331, 0.9206, 0.5373], ["Al", 0.6412, 0.9285, 0.7179], ["O", 0.5746, 0.9612, 0.5671], ["Al", 0.3724, 0.1863, 0.4482], ["O", 0.4637, 0.4465, 0.1688], ["Al", 0.1871, 0.6626, 0.7662], ["O", 0.5077, 0.5312, 0.6093], ["Al", 0.537, 0.0899, 0.2332], ["Al", 0.1684, 0.9915, 0.1525], ["O", 0.8673, 0.341, 0.7883], ["O", 0.261, 0.1564, 0.5448], ["O", 0.9618, 0.129, 0.6559], ["O", 0.186, 0.5051, 0.7904], ["Al", 0.1609, 0.4348, 0.6517], ["Al", 0.478, 0.6784, 0.3402], ["O", 0.794, 0.8912, 0.685], ["O", 0.6147, 0.3146, 0.8561], ["O", 0.7612, 0.7661, 0.9198], ["O", 0.28, 0.2741, 0.93], ["O", 0.9391, 0.7264, 0.4661], ["Al", 0.2741, 0.4567, 0.4067], ["Ti", 0.8875, 0.4226, 0.1804], ["O", 0.999, 0.5025, 0.1129], ["O", 0.1301, 0.6845, 0.1897], ["O", 0.7486, 0.6253, 0.5459], ["Ti", 0.2142, 0.8265, 0.5692], ["O", 0.6627, 0.3704, 0.3608], ["O", 0.8767, 0.9759, 0.4778], ["Al", 0.716, 0.8975, 0.9968], ["Al", 0.4164, 0.5658, 0.057], ["Al", 0.0046, 0.1846, 0.2837], ["O", 0.11, 0.1405, 0.1788], ["O", 0.6595, 0.0017, 0.3098], ["O", 0.2798, 0.4731, 0.5616], ["O", 0.3946, 0.4585, 0.938], ["O", 0.3346, 0.3188, 0.3575], ["O", 0.0959, 0.2954, 0.6453], ["Al", 0.6268, 0.6335, 0.6438], ["Al", 0.4709, 0.9014, 0.4622], ["Al", 0.6527, 0.8573, 0.2581], ["Ti", 0.4437, 0.3145, 0.8737], ["O", 0.6706, 0.364, 0.6259], ["O", 0.4835, 0.7335, 0.5003], ["O", 0.3794, 0.5687, 0.3946], ["Ti", 0.1527, 0.2184, 0.0236], ["O", 0.0831, 0.9537, 0.574], ["O", 0.3401, 0.8026, 0.985], ["O", 0.9729, 0.333, 0.3027], ["O", 0.2175, 0.3673, 0.1338], ["O", 0.4677, 0.9871, 0.1233], ["O", 0.8894, 0.2784, 0.0911], ["O", 0.672, 0.5516, 0.7859], ["Al", 0.6414, 0.1406, 0.8701], ["Al", 0.1131, 0.1468, 0.5727], ["Al", 0.9238, 0.9769, 0.6466], ["Al", 0.6317, 0.6778, 0.8766], ["O", 0.8686, 0.1106, 0.2585], ["O", 0.0723, 0.3464, 0.944], ["O", 0.5047, 0.8353, 0.3125], ["O", 0.6451, 0.1055, 0.7142], ["O", 0.4193, 0.1964, 0.1648], ["O", 0.5259, 0.6577, 0.9865], ["O", 0.0848, 0.9014, 0.0474], ["Al", 0.8586, 0.7987, 0.8004], ["Al", 0.784, 0.0584, 0.3808], ["O", 0.2495, 0.0704, 0.0319], ["O", 0.7345, 0.4716, 0.1372], ["Al", 0.1432, 0.5226, 0.1738], ["Ti", 0.6172, 0.4658, 0.243], ["Al", 0.5095, 0.3733, 0.618], ["Al", 0.3844, 0.6147, 0.5548], ["Ti", 0.189, 0.7579, 0.0368], ["Ti", 0.9585, 0.6474, 0.6042], ["O", 0.089, 0.728, 0.6597], ["O", 0.7846, 0.1709, 0.9351]]}, "structure_after_r2scan": {"lattice_angstrom": [[11.185, 0.04, -0.043], [0.04, 11.465, 0.221], [-0.043, 0.221, 11.0]], "sites_fractional": [["O", 0.8969, 0.6648, 0.7518], ["Al", 0.2203, 0.4306, 0.956], ["O", 0.4882, 0.1568, 0.9223], ["O", 0.3073, 0.6931, 0.6732], ["Al", 0.7864, 0.1441, 0.1002], ["O", 0.964, 0.9167, 0.8189], ["Al", 0.726, 0.4076, 0.7614], ["O", 0.1348, 0.7321, 0.8886], ["O", 0.8925, 0.3316, 0.5054], ["Al", 0.9706, 0.9788, 0.962], ["O", 0.381, 0.3361, 0.7286], ["O", 0.7761, 0.788, 0.299], ["O", 0.2046, 0.7461, 0.4343], ["O", 0.7176, 0.1613, 0.4745], ["O", 0.8316, 0.9838, 0.0462], ["O", 0.0829, 0.9256, 0.2953], ["O", 0.2692, 0.8703, 0.1978], ["O", 0.5007, 0.2519, 0.5506], ["Al", 0.5809, 0.1113, 0.5438], ["Al", 0.9412, 0.2774, 0.6498], ["O", 0.4236, 0.6815, 0.1833], ["O", 0.6276, 0.6026, 0.3181], ["O", 0.6447, 0.1711, 0.1487], ["O", 0.8784, 0.5232, 0.327], ["O", 0.1342, 0.4949, 0.3385], ["Al", 0.9889, 0.4391, 0.4126], ["Ti", 0.4291, 0.8387, 0.1235], ["O", 0.6117, 0.8415, 0.1105], ["Al", 0.3558, 0.3423, 0.2007], ["Al", 0.026, 0.9791, 0.4266], ["O", 0.6108, 0.7606, 0.738], ["Al", 0.914, 0.2592, 0.9244], ["O", 0.6381, 0.966, 0.878], ["Al", 0.7372, 0.3138, 0.4774], ["Al", 0.3964, 0.1135, 0.045], ["O", 0.4785, 0.1102, 0.3943], ["O", 0.0251, 0.4965, 0.5697], ["Al", 0.1623, 0.7917, 0.2909], ["O", 0.058, 0.1317, 0.4214], ["Ti", 0.8064, 0.659, 0.3862], ["O", 0.0117, 0.1281, 0.9387], ["O", 0.2461, 0.5854, 0.043], ["O", 0.3425, 0.8994, 0.5411], ["Al", 0.6438, 0.926, 0.7147], ["O", 0.5824, 0.9499, 0.5608], ["Al", 0.3774, 0.21, 0.4595], ["O", 0.464, 0.4551, 0.1733], ["Al", 0.1849, 0.6531, 0.769], ["O", 0.5088, 0.5191, 0.6334], ["Al", 0.5383, 0.1047, 0.2424], ["Al", 0.1642, 0.9899, 0.1548], ["O", 0.8713, 0.3367, 0.7799], ["O", 0.2678, 0.1496, 0.5457], ["O", 0.9705, 0.1247, 0.6549], ["O", 0.1764, 0.5003, 0.8013], ["Al", 0.1541, 0.4323, 0.6602], ["Al", 0.4855, 0.6685, 0.3382], ["O", 0.7975, 0.8937, 0.686], ["O", 0.5965, 0.3289, 0.8108], ["O", 0.7653, 0.7665, 0.9279], ["O", 0.2801, 0.2678, 0.9431], ["O", 0.9464, 0.7155, 0.4532], ["Al", 0.2712, 0.4687, 0.4109], ["Ti", 0.8897, 0.425, 0.1676], ["O", 0.0013, 0.5074, 0.0995], ["O", 0.1231, 0.6907, 0.186], ["O", 0.7574, 0.6276, 0.546], ["Ti", 0.2128, 0.8171, 0.5724], ["O", 0.6754, 0.3631, 0.3396], ["O", 0.8799, 0.9778, 0.4779], ["Al", 0.7113, 0.8928, 0.9996], ["Al", 0.4187, 0.5721, 0.0536], ["Al", 0.0025, 0.1888, 0.2807], ["O", 0.1061, 0.1391, 0.175], ["O", 0.6594, 0.0012, 0.3081], ["O", 0.2687, 0.4808, 0.5678], ["O", 0.3864, 0.4547, 0.9457], ["O", 0.3308, 0.3342, 0.3622], ["O", 0.1001, 0.2923, 0.6425], ["Al", 0.6235, 0.6359, 0.637], ["Al", 0.4825, 0.8603, 0.4905], ["Al", 0.6476, 0.8614, 0.2624], ["Ti", 0.4339, 0.3176, 0.8749], ["O", 0.6861, 0.3755, 0.61], ["O", 0.5087, 0.7077, 0.5225], ["O", 0.3793, 0.5764, 0.4045], ["Ti", 0.1438, 0.205, 0.0151], ["O", 0.0858, 0.9434, 0.5758], ["O", 0.3433, 0.8137, 0.9898], ["O", 0.9828, 0.3366, 0.2912], ["O", 0.2187, 0.3886, 0.1297], ["O", 0.4611, 0.0014, 0.1424], ["O", 0.8817, 0.2802, 0.0832], ["O", 0.6908, 0.5539, 0.7823], ["Al", 0.6336, 0.128, 0.8573], ["Al", 0.1198, 0.1498, 0.5721], ["Al", 0.9294, 0.9754, 0.6494], ["Al", 0.6446, 0.6707, 0.8753], ["O", 0.8676, 0.1154, 0.2561], ["O", 0.0695, 0.3357, 0.9435], ["O", 0.5057, 0.8267, 0.3311], ["O", 0.6305, 0.0977, 0.7011], ["O", 0.4112, 0.2081, 0.1681], ["O", 0.5369, 0.6368, 0.9776], ["O", 0.0826, 0.9034, 0.0487], ["Al", 0.8616, 0.799, 0.8041], ["Al", 0.7829, 0.0589, 0.3798], ["O", 0.2489, 0.0647, 0.0329], ["O", 0.7392, 0.4799, 0.1189], ["Al", 0.1407, 0.5334, 0.1718], ["Ti", 0.6249, 0.4689, 0.231], ["Al", 0.5241, 0.3637, 0.6522], ["Al", 0.3862, 0.5991, 0.5719], ["Ti", 0.1896, 0.7623, 0.0315], ["Ti", 0.9508, 0.6409, 0.6025], ["O", 0.0913, 0.7122, 0.6515], ["O", 0.7692, 0.1765, 0.9278]]}, "run_times": ["r²SCAN and HSE06 on the channel's crystal in our DFT code (8 atoms): 8 s on 16 vCPUs (Intel Xeon).", "melt and quench of the insulator on the channel with PET-MAD, 10 runs (284 atoms): 703 to 1,539 s each on 16 vCPUs (AMD EPYC, Intel Xeon).", "r²SCAN relaxation of the stack in our DFT code, 10 runs (380 atoms): 174 to 293 s each on 16 vCPUs (AMD EPYC, Intel Xeon).", "melt, quench and vibrations of the glass with PET-MAD, on its energy's gradient, 6 runs (117 atoms): 2,584 to 2,956 s each on 4 vCPUs (Intel Xeon).", "r²SCAN relaxation of the glass in our DFT code, 6 runs (117 atoms): 108 to 408 s each on 16 vCPUs (AMD EPYC, Intel Xeon).", "levels of the glass in our DFT code, once with HSE06 and twice with dielectric-dependent PBE0, 6 runs (117 atoms): 160 to 321 s each on 16 vCPUs (AMD EPYC, Intel Xeon)."]}